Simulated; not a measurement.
{"formula": "AgGaCl4", "space_group": "I-4", "property": "spin–orbit splittings at the band edges", "method": {"name": "r²SCAN with spin–orbit coupling", "program": "dft", "known_error": "In our tests on 11 semiconductors with no atom heavier than tellurium, r²SCAN's split-off energies were typically 5% under the measured ones (in Carrier and Wei, arXiv:cond-mat/0403409), while its gaps are usually too narrow, and its spin splittings have had only one test against measurement (Sakano et al., arXiv:1205.3005)."}, "notes": ["The bands, and so the gap, were made self-consistent with spin–orbit coupling, with no atom moved.", "Coordinates of k are in the reciprocal axes of the conventional cell.", "The remaining notes are on the crystal's structure and ground state.", "r²SCAN+rVV10 puts Cu's and Ag's filled d levels too high, so such a compound's gap is typically 1 to 2 eV too narrow, and can close."], "caution": "Some of these results are doubtful; see the notes after them.", "structure": {"cell": {"a": 5.564, "c": 10.364}, "sites": [["Ag", "2a", 0, 0, 0], ["Ga", "2c", 0, 0.5, 0.25], ["Cl", "8g", 0.2029, 0.2447, 0.368]], "relaxed_in": "r²SCAN+rVV10", "starting_structure": "a calculated one, made by putting other elements into a structure from the Materials Project or the Crystallography Open Database and relaxing it with the learned potential PET-OMat"}, "values": {"r²SCAN_gap_without_the_coupling_eV": 3.72, "r²SCAN_gap_with_the_coupling_eV": 3.66, "valence_top_at": "near k = (0.42, 0.54, 0)", "conduction_bottom_at": "Γ", "valence_spin_splitting_meV": 36, "valence_spin_splitting_coefficient_α_eV_Å": 0.19, "conduction_spin_splitting_meV": 0, "conduction_spin_splitting_coefficient_α_eV_Å": "under 0.05"}, "ground_state": {"method": "r²SCAN+rVV10", "program": "dft", "energy_above_hull_meV_per_atom": 17, "magnetic_order": "none"}, "notes_on_the_results": {"notes": ["Without the coupling, the valence edge at the zone-boundary point k = (0.5, 0.5, 0) has three levels within 196 meV. With it, the second pair of levels there lies 149 meV lower than the first, and the third 226 meV lower. The closest fit to one threefold level has a split-off energy of 112 meV, with the reverse of the coupling's sign in p orbitals. That doesn't count as a value, since unrelated levels can fit an energy so far under their spread by chance.", "Without the coupling, the conduction edge isn't a threefold level that lies clear of the other bands, so it gets no split-off energy.", "Spins at the valence edge: the band's two branches lie 36 meV apart. The edge lies 0.105 Å⁻¹ from the zone-boundary point k = (0.5, 0.5, 0), where time reversal makes them meet, and 9.8 meV higher than the band there. Near that point they part by 2αk, with a linear coefficient α of 0.19 eV Å roughly along [3 −1 0], 0.10 along [0 0 1], and next to nothing at right angles to both. The spins mix Rashba's pattern with Dresselhaus's. Their component along any one axis makes up at most 82% of their squared length, with each direction of k weighted by its splitting squared. The points that are equivalent to it, or nearly, have other axes, and over them all the share is 42%. Rashba's pattern makes up 20% of the spins' squared length, with the same weights.", "Spins at the conduction edge: the band's two branches lie within 1 meV of each other. Near Γ they have no splitting that is linear in k, or one with a coefficient under 0.05 eV Å.", "The remaining notes are on the crystal's structure and ground state.", "The crystal lies 17 meV per atom above another structure of this formula, one built by analogy with a form of LiGaCl₄, in space group P2_1/c."]}, "run_times": {"this_property": ["r²SCAN single point, 2 runs (6 atoms): 4 s (4×4×4 k-mesh) and 7 s (245 k-points) on 4 vCPUs (AMD EPYC).", "r²SCAN single point with band energies, 2 runs (6 atoms, 4×4×4 k-mesh): 4 s (bands at 8 k-points) and 10 s (bands at 81 k-points) on 4 vCPUs (AMD EPYC).", "r²SCAN+SOC single point with band energies (6 atoms, 4×4×4 k-mesh, with a search for the band edges over many further k-points): 13 s on 16 vCPUs (Intel Xeon).", "Together these used 5.1 vCPU-minutes."]}}